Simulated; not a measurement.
{"formula": "CuNiSbS3", "space_group": "P2_12_12_1", "property": "point defect", "of": {"defect": "Sb on Ni's site"}, "method": {"name": "HSE06 supercell at one k-point, with the atoms held where r²SCAN left them after a search in PBEsol, and corrected for its size", "program": "VASP 6.6.1, with our DFT code for the band gap and the permittivities, and pydefect 0.10.1 for the correction", "known_error": "This sort of defect wasn't checked systematically, but donors' levels deeper than 0.1 eV were 0.3 eV from measured ones on average, and anion vacancies' 0.5 eV."}, "notes": ["Only the nearest neighbours are listed, so longer bonds may be left out.", "The remaining notes are on the crystal's structure and ground state.", "r²SCAN puts Cu's and Ag's filled d levels too high, so such a compound's gap is typically 0.6 to 1.1 eV too narrow, and can close."], "caution": "Some of these results are doubtful; see the notes after them.", "values": {"host_band_gap_eV": 1.42, "stable_charges": [1, 0], "further_charges_may_be_stable": true, "transition_levels": [{"charges": "+1/0", "above_valence_band_eV": null, "below_conduction_band_eV": null}]}, "structure": {"cell": {"a": 4.907, "b": 7.44, "c": 12.326}, "sites": [["Cu", "4a", 0.0201, 0.1209, 0.4366], ["Ni", "4a", 0.0081, 0.6291, 0.7488], ["Sb", "4a", 0.0458, 0.1275, 0.1331], ["S", "4a", 0.2146, 0.1253, 0.9094], ["S", "4a", 0.223, 0.6296, 0.9075], ["S", "4a", 0.2191, 0.3768, 0.7045]], "relaxed_in": "r²SCAN", "starting_structure": "a calculated one from the Materials Project"}, "ground_state": {"method": "r²SCAN", "program": "our DFT code", "energy_above_hull_meV_per_atom": 0, "magnetic_order": "none"}, "notes_on_the_results": {"notes": ["Charges from +3 to +1 were calculated, in a supercell of 96 atoms whose images lie 12.3 Å apart. There, at one mean-value k-point, away from Γ, VASP relaxed ten defect structures with PBEsol, and then, with r²SCAN, the best at each charge that the defect held. A relaxation stops, often at its first step in the second functional, once it is predicted to gain under 4 meV more in the first or 8 meV in the second, and that gain is counted. One that runs out of steps may have up to 50 meV left. The size correction (after Kumagai and Oba) uses a static permittivity of 22 to 29 by axis, from our DFT code's perturbation theory with r²SCAN. That functional gives this crystal a direct gap of only 0.50 eV, so the permittivity is a rough one, from a coarse k-mesh that avoids the points of high symmetry.", "VASP then ran HSE06 on one of the defect's structures and on the perfect cell, with the atoms held. Those are the states that were stable in r²SCAN or might become so, and the hybrid hasn't tested any other charge. The valence-band top is the perfect cell's highest level, moved by r²SCAN's step from its k-point to the true top, and the gap of 1.4 eV is HSE06's by our DFT code. These values leave out spin–orbit coupling, which narrows the ground state's gap by 0.02 eV.", "As the Fermi level rises through the gap, the defect's charge goes from +1 to 0. (+1/0) isn't settled: at a charge of 0, not every starting structure settled in the search for a distortion that traps its electron. It isn't known whether the defect can turn negative.", "Counting from the valence-band top, the study from r²SCAN's energies, in the same gap, has (+1/0) not settled.", "At a charge of +1, it has 4 S at 2.53 to 2.62 Å and 1 Sb at 3.05 Å, where Ni had 4 S at 2.23 Å, and lies 0.6 Å off the site."]}, "run_times": {"this_property": ["Our DFT code, r²SCAN single point (24 atoms, 24 k-points): 29 s on 4 vCPUs (AMD EPYC).", "Our DFT code, HSE06 single point with band energies (24 atoms, 54 k-points, bands at 5 k-points): 7.3 min on 32 vCPUs (AMD EPYC).", "Our DFT code, r²SCAN single point with band energies (24 atoms, 48 k-points, bands at 4 k-points): 46 s on 4 vCPUs (AMD EPYC).", "Our DFT code, r²SCAN DFPT permittivity and Born charges with their ground state (24 atoms, 30 k-points): 20 min on 16 vCPUs (AMD EPYC).", "Our DFT code, r²SCAN DFPT Γ-point phonons with their ground state (24 atoms, 30 k-points): 3.2 h on 16 vCPUs (AMD EPYC).", "pydefect, finite-size charge corrections, 12 runs: 2 to 3 s each on 4 vCPUs (AMD EPYC), summing to 31 s.", "Its runs, timed or not, include those on the perfect crystal, and the semilocal search for the defect's structures."]}}